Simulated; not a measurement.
{"formula": "RaSrMnAmO6", "space_group": "F-43m", "property": "Bader charges", "method": {"name": "r²SCAN+U (U = 1.7 eV on Mn), with Bader's analysis of the density", "program": "our DFT code", "known_error": "In our tests on over 100 crystals, our DFT code's and VASP's mean charges of an element differed by 0.01 e in the median, and by about 0.3 e at most, in perchlorates, where our DFT code's match a calculation with all the electrons."}, "notes": ["A Bader charge is not an oxidation state: in a salt it's usually smaller, and in an alloy it also counts how the atoms share the space.", "Our own script averages the atoms' charges, and gives any maximum of the density on a bond between two like atoms of a non-metal or metalloid to those atoms.", "The values leave out spin–orbit coupling.", "The remaining notes are on the crystal's structure and ground state.", "Nearly all the compounds of Am and Ra from which the hull is built are copies of like elements' compounds, so a missing competing phase is likelier than usual.", "A partly filled 5f shell has several states in r²SCAN, and a calculation can end in one that is up to 0.1 eV per atom above the lowest, with another gap and another ranking of the magnetic orders. In our tests against measurement, r²SCAN bound trivalent americium too weakly, by about 0.8 eV for each Am atom, and tetravalent by 0.4. So it can make americium divalent where it really isn't.", "The ground state's moments on americium are the spins alone, without the orbital moments that spin–orbit coupling brings. In trivalent americium, the usual kind, the orbital moment cancels the spin, so americium may really have no moment.", "r²SCAN puts the filled 5f levels of americium too high and the empty ones too low, so the real gap may be much wider than r²SCAN's, as it was by 1.5 to 2 eV in our tests of three dioxides.", "r²SCAN+U can choose the wrong magnetic order, or give one to a crystal that really has none."], "caution": "The crystal's structure or ground state is in some doubt; see the notes after the results.", "values": {"mean_charges_e": {"Ra": 1.6, "Sr": 1.64, "Mn": 2.0, "Am": 2.28, "O": -1.25}, "mean_basin_volumes_Å3": {"Ra": 23.4, "Sr": 17.4, "Mn": 6.8, "Am": 14.7, "O": 12.9}}, "structure": {"cell": {"a": 8.242}, "sites": [["Ra", "4a", 0, 0, 0], ["Sr", "4b", 0.5, 0.5, 0.5], ["Mn", "4c", 0.25, 0.25, 0.25], ["Am", "4d", 0.75, 0.75, 0.75], ["O", "24g", 0.0157, 0.25, 0.25]], "relaxed_in": "r²SCAN+U (U = 1.7 eV on Mn)", "starting_structure": "a guess, made by putting other elements into another crystal's structure, with its cell estimated from like compounds, by learned potentials and a fit to DFT's volumes"}, "ground_state": {"method": "r²SCAN+U", "program": "our DFT code", "energy_above_hull_meV_per_atom": 75, "magnetic_order": "antiferromagnetic"}, "notes_on_the_results": {"notes": ["The remaining notes are on the crystal's structure and ground state.", "Another structure of this formula, one built by analogy with a form of BaSrNdMnO₆, in space group C2/c, lies 6 meV per atom below the crystal.", "In its magnetic order, a distortion strains the crystal by up to 1.0% and shifts atoms by up to 0.01 Å, which is averaged out in the structure that is given."]}, "run_times": {"this_property": ["Our DFT code, r²SCAN+U single point with Bader charges (20 atoms, 150 k-points, spin-polarised): 14 s on 16 vCPUs (AMD EPYC)."]}}